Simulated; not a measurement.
{"property": "XPS core-level shifts at a defect", "host": "wurtzite AlN", "formula": "AlN", "space_group": "P6_3mc", "defect": "S on a site of N", "symbol": "S_N(+1)", "charge": 1, "series": ["Core-level shifts of the host's atoms around a guest on a site of N in wurtzite AlN"], "method": "Every value is calculated by DFT, and not measured, in the plane-wave PAW program VASP 6.6.1. The cell has 160 sites, on a lattice from r²SCAN in our DFT code, with one mean-value k-point, a cutoff of 410 eV and the PAW files Al_GW, N and S_GW. The start is the lowest state of this charge in an earlier search of many sites, shapes and spins, in r²SCAN and HSE06. Its relaxation is in the meta-GGA r²SCAN, as a closed shell. That state's bonds, charges and core levels are used to choose at most three atoms, within 5.5 Å of the defect. On that structure, r²SCAN, the screened hybrid HSE06 and the GGA PBEsol give each one's binding energy as the difference of two total energies (ΔSCF), without and with a whole core hole. Its electron leaves the cell, the valence electrons relax, and the atoms and the other core electrons are held. The hole has no spin, and there is no spin–orbit coupling. Such an energy holds a constant of the PAW file, so only its shift is given, from a reference in the same supercell. Our own code aligns each cell with the perfect one by its far atoms' core levels, and takes out the potential of a charged defect's images, as Kumagai and Oba's point charges (Phys. Rev. B 89, 195205) in the crystal's calculated static permittivity. Bader charges are from critic2, with the smooth valence density summed in the whole density's basins, so they can differ from all-electron ones. The warm-ups start from neutral atoms' density, which in a charged cell draws a harmless warning from VASP's mixer (BRMIX).", "definitions": "A positive shift is to a higher binding energy. It's that between two peaks of one sample, with one Fermi level, in the limit of few defects. A defect that moves the Fermi level also moves all the peaks together, which isn't counted. A charged defect's own potential is counted, with no screening by free carriers or by a nearby defect of the other sign. The initial-state part is from the Kohn–Sham core level in the ground state, and the screening part is the rest, which is negative where the electrons screen the hole better than at the reference. The final state is the one that an SCF with a closed shell reached, and there are no satellites, widths or intensities. Few atoms lie beside a dilute defect, so a shift doesn't show that its peak could be seen. A small v is a vacancy.", "lab_check": "This method missed its lab check, whose mark was a mean miss of 25%. On 36 shifts of a host's atom with one or two known bonds changed, r²SCAN's mean miss was 0.63 eV, or 56% of the measured shifts' mean size (59% in HSE06 and 52% in PBEsol). Of the 34 that were measured at 0.3 eV or more, it gave 33 the right sign and 1 almost no shift, but it gave the smaller shift of Si–H in silicon the wrong sign. All are lines of O, C, Si, Ge or As, so no metal's line was checked, and none was measured at a lone defect in a bulk crystal. They are of the same bond at a surface, at an interface or in a film, where its strain, screening and charge differ. Our shift was too large in 13 of the 14 where our defect was charged (mostly O–H), and too small in 15 of the 22 where it was neutral. On 6 shifts between two forms of a guest, mostly in heavily doped or implanted samples, r²SCAN's mean miss was 2.55 eV (89%), with every sign right. Most of that miss is from two shifts in SiO₂ between forms of opposite charge, which it made about 2.5 times too large.", "known_error": "In our tests in r²SCAN, a cell about twice as large moved 35 shifts at 16 charged defects by a mean 0.02 eV (1.5% of their mean size) and at most 0.08, and 12 shifts at 6 neutral ones by a mean 0.04 eV (6%) and at most 0.15, at a deep defect in silicon. A cutoff of 600 eV with harder PAW files for the light elements moved 20 shifts by a mean 0.01 eV (0.7%). Like atoms' core levels in the perfect cells differ by up to 0.04 eV, and mostly by under 0.01, so a shift of under 0.1 eV means little. Searching 61 defects again, with three times the random moves, found a lower state at 7 of their 183 stable charges (4%).", "notes": ["S's own line isn't given, as this defect is the reference for S's other forms in this crystal.", "In our tests on a few gas molecules, the frozen core of this PAW file for Al put two Al 2p shifts a mean 0.15 eV (12%) off all-electron ΔSCF's in PySCF."], "lines": [{"line": "Al 2p", "atom": "Al5", "which": "the Al whose bonds the defect changes most, or one of several such, which is on or near a site of its own, 2.3 Å from the nearest part of the defect", "neighbours_in_r²SCAN": "3 N at 1.85 Å and 1 S at 2.26 Å", "Bader_charge_in_r²SCAN_e": 2.39, "against": "the line of Al in the perfect crystal", "shift_eV": {"r²SCAN": 0.71, "HSE06": 0.73, "PBEsol": 0.67}, "agreement_between_methods": "The three methods agree on the sign. They span 0.06 eV, or 9% of their mean size.", "parts_in_r²SCAN_eV": {"initial_state": 0.8, "screening": -0.09}, "alignment_and_images_included_in_r²SCAN_eV": 0.47, "reference_sites_in_r²SCAN": [{"neighbours": "4 N at 1.89 to 1.90 Å", "Bader_charge_e": 2.4}]}, {"line": "N 1s", "atom": "N18", "which": "of the N at and around the defect, the one with the largest initial-state shift, which is on or near a site of its own, 4.9 Å from the nearest part of the defect", "neighbours_in_r²SCAN": "4 Al at 1.91 to 1.93 Å", "Bader_charge_in_r²SCAN_e": -2.41, "against": "the line of N in the perfect crystal", "shift_eV": {"r²SCAN": 0.6, "HSE06": 0.6, "PBEsol": 0.59}, "agreement_between_methods": "The three methods agree on the sign. They span 0.01 eV, or 2% of their mean size.", "parts_in_r²SCAN_eV": {"initial_state": 0.69, "screening": -0.09}, "alignment_and_images_included_in_r²SCAN_eV": 0.44, "reference_sites_in_r²SCAN": [{"neighbours": "4 Al at 1.89 to 1.90 Å", "Bader_charge_e": -2.4}]}], "structure_in_r²SCAN": {"shape": "One S lies on a 4-fold site of N, with 4 Al at 2.21 to 2.26 Å.", "largest_force_eV_per_Å": 0.02, "triplet_above_the_closed_shell_at_this_structure_and_k_point_eV": 5.66, "nearest_and_most_shifted_atoms": {"columns": "atom, x, y and z (Å from the defect's middle), Bader charge (e), and initial-state shift (eV; Al 2p and N 1s) from its own site in the perfect crystal, or for one of the defect's own atoms from its reference", "rows": ["S1 0.000 0.000 0.000 -1.68 –", "Al2 1.794 1.040 0.753 +2.38 +0.72", "Al3 -1.792 1.041 0.754 +2.38 +0.72", "Al4 0.001 -2.076 0.752 +2.38 +0.72", "Al5 0.001 0.001 -2.259 +2.39 +0.80", "N6 -1.589 0.921 -2.500 -2.39 +0.45", "N7 0.001 -1.837 -2.500 -2.39 +0.45", "N8 1.592 0.921 -2.500 -2.39 +0.45", "Al9 0.000 0.001 3.139 +2.40 +0.67", "N10 -3.153 0.008 0.056 -2.39 +0.53", "N11 3.155 0.006 0.056 -2.39 +0.54", "N12 -1.575 -2.739 0.055 -2.39 +0.54", "N13 1.576 -2.740 0.054 -2.39 +0.54", "N14 1.584 2.738 0.058 -2.39 +0.55", "N15 -1.583 2.739 0.059 -2.39 +0.55", "N16 0.001 -1.824 2.592 -2.39 +0.58", "N17 -1.578 0.916 2.594 -2.39 +0.58", "N18 0.001 0.002 -4.877 -2.41 +0.69"]}, "primitive_cell_Å": ["3.1071 0.0000 0.0000", "-1.5536 2.6908 0.0000", "0.0000 0.0000 4.9789"], "supercell_matrix": [[-4, 0, 0], [1, -2, 2], [2, 5, 0]], "nearest_image_Å": 12.4}, "run_times": ["r²SCAN relaxation in VASP, with core levels and a triplet's single point (160 atoms): 326 s on 16 vCPUs (Intel Xeon).", "r²SCAN relaxation of the perfect cell in VASP, with core levels (160 atoms): 205 s on 16 vCPUs (AMD EPYC).", "r²SCAN single point in VASP, and its Bader charges in critic2, 2 runs (160 atoms): 215 to 245 s each on 16 vCPUs (AMD EPYC).", "r²SCAN single points without a core hole and with each, in VASP, from a semilocal warm-up, 3 runs (160 atoms): 252 to 435 s each on 16 vCPUs (AMD EPYC).", "HSE06 single point without a core hole, in VASP, from a semilocal warm-up, 2 runs (160 atoms): 453 to 627 s each on 16 vCPUs (AMD EPYC, Intel Xeon).", "HSE06 single point with a core hole, in VASP, from a semilocal warm-up, 4 runs (160 atoms): 383 to 653 s each on 16 vCPUs (AMD EPYC).", "PBEsol single points without a core hole and with each, in VASP, from a semilocal warm-up, 3 runs (160 atoms): 89 to 204 s each on 16 vCPUs (Intel Xeon).", "PBEsol single point without a core hole, in VASP, from a semilocal warm-up (160 atoms): 59 s on 16 vCPUs (Intel Xeon)."]}